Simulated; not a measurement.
{"what": "the Ga 2p, Al 2p and N 1s XPS lines at a defect", "defect": "a vacancy of N", "place": "0.9 Å into the GaN from interface 2, the N face, (000-1), of GaN against Al₀.₂₅Ga₀.₇₅N", "stack": "Al₀.₂₅Ga₀.₇₅N on GaN(0001)", "series": ["XPS lines: the N vacancy in a stack of Al₀.₂₅Ga₀.₇₅N on GaN(0001), by its depth at interface 2, the N face, (000-1), of GaN against Al₀.₂₅Ga₀.₇₅N"], "model": "The clean cell has 320 atoms and is 12.7 × 11.0 Å in the plane. It repeats 13 Å of GaN and 13 Å of Al₀.₂₅Ga₀.₇₅N, with no vacuum. The cell is a coherent (0001) superlattice of 13 Å of GaN and 13 Å of Al₀.₂₅Ga₀.₇₅N, with GaN's r²SCAN lattice constant in the plane (a = 3.184 Å). The Al₀.₂₅Ga₀.₇₅N is stretched by 0.7%. An alloy is ordered, so that each site's four neighbours have their sublattice's mean composition, and its band edges differ somewhat from a random one's. The stack has no carriers to screen its interfaces' polarisation charges, so each layer has a field, and there is no electron gas. It was built from the ideal lattices, and r²SCAN relaxed its atoms and its period.", "method": "XPS binding energies by ΔSCF in VASP 6.6.1, with plane waves to 420 eV and PAW potentials, in the screened hybrid HSE06, the meta-GGA r²SCAN and the GGA PBEsol, each self-consistent. A binding energy is the total energy with one core electron taken from one atom, less the ground state's, with the atoms held. The valence electrons relax about the hole. The hole is spherical and has no spin, and the other core electrons are frozen, so there are no multiplets, spin–orbit splittings, satellites or widths. The structures were relaxed beforehand in our DFT code's HSE06. The runs have the one k-point (¼, ¼, ¼). The electron leaves the cell, and the hole's periodic images are removed by this study's own solution of Komsa and Pasquarello's model, with the layers' calculated optical permittivities. That leaves a lone hole at its nearest interface, with the thick layer on each side going on for ever, and with any layer of under 8.5 Å between them as it is. No layer has free carriers. The defect has the lowest form that a search found near its site, from starts that were built by rule or proposed by learned potentials. It's named as it was built, and its bonds show what it became. Only a few of the added and near atoms have a hole. Most near ones were picked for a bond to an added atom or for the largest change of their potential in our DFT code, so they aren't typical. Each charge has the spin that a search for lower electronic states found in our DFT code, and keeps it with the hole. Of the charges that stayed at the defect, those given are up to three that HSE06 has lowest as the Fermi level crosses the gap of GaN, with the one at its top, and the neutral one of a bare O vacancy. None under −4 was tried, and those over +4 only for some impurities and added protons. The defect's own images are removed by that model too, with static permittivities, and its cell is lined up with the clean stack at the far atoms. The PAW files are Al_GW, Ga_d and N. VASP's warning from BRMIX comes once, as a charged cell's run starts from neutral atoms' densities, and is harmless there. Where mixing didn't settle, a run went on by direct minimisation, and any error from FEXCP is that first try's.", "known_errors": "Against measurements, this study's HSE06 values (r²SCAN's at metals) were off on average by 0.32 eV (28.4%) in 55 shifts of atoms at interfaces or defects (with the right sign in 50 of the 51 of 0.3 eV or more), 0.33 eV (12.1%) in 16 shifts between layers (with the right sign in 16 of the 16 of 0.3 eV or more) and 0.42 eV (42% of a typical shift of 1 eV) in 38 lines counted from another element's or from a metal's Fermi level. Our marks are 25% with nine right signs in ten for each of the first two groups, and 0.5 eV for the third. By those, the first misses. Without GeO₂'s values, whose miss led us to change Ge's PAW file, the first group was 0.29 eV (26.6%) off, and the first misses. 49 more measured values have no calculated one. A measured peak's assignment to a bonding is itself often inferred, and some were measured on another shell, as Ga's and Ge's 3d. Of the shifts in the first two groups, Ga's 6 were 0.39 eV (55%) off, too small. As a test of the frozen core, HSE06's shifts between gas molecules were set against all-electron ΔSCF in PySCF: Ga 2p was, on average over 2 shifts, 0.08 eV (5%) too large; Al 2p was, on average over 2 shifts, 0.15 eV (12%) off; N 1s was, on average over 5 shifts, 0.07 eV (2%) off. In r²SCAN, a cell of twice the area moved six shifts in three clean stacks by up to 0.04 eV (4% of a shift of 1 eV), and a 4 × 4 mesh of k-points by up to 0.01. A shift between two layers includes this model's interface dipole. Its error can only be judged from the band offsets, which have the functional's own error too. Over this study's defects the size checks average 0.02, 0.03 and 0.07 eV at charges 0, ±1 and ±2 (about 9, 3 and 6% of the initial-state changes), though far-reaching forms have none. At ±3 and ±4, where few have one, the correction for the defect's images averages 0.4 eV (25%). No higher charge has one, so those are the least sure. ", "notes": ["In HSE06, r²SCAN and PBEsol the hole on Al307 in charge 0 moves the unpaired electrons among the defect's atoms, which is counted in its screening, though sudden photoemission need not do that.", "An unpaired electron splits the lines of the atoms that it lies on, and the values are of the mean.", "A hole and its periodic images can pull an empty level under the filled ones, and the lowest state then has electrons in that level, which sudden photoemission need not put there. Where that happened or was likely, or the run didn't settle, the value is instead that of the state which direct minimisation reaches from the ground state's orbitals, with no empty bands, of which VASP warns. That is so in PBEsol for Ga31 in charge +3."], "conventions": "A shift is positive where the binding energy is higher, and counts from a layer's mean line in the clean stack: Ga 2p and N 1s from that of the GaN and Al 2p from that of the Al₀.₂₅Ga₀.₇₅N. A mean line is that of the layer's regular inner atoms, with their mean initial state and the mean screening of up to three of them. A shift's initial-state part is that of the core's Kohn–Sham level in the ground state, and its final-state part is the rest, which comes from how the hole is screened. Each binding energy is calculated as a difference from the same line in a gas, and put on an absolute scale by the measured Al 2p at 79.33 eV in Al(C₅H₇O₂)₃ (as given in Schaaf, Lawrence Berkeley Laboratory preprint LBL-4176, 1975, on an old scale that is probably about 0.2 eV low) and N 1s at 405.56 eV in NH₃ (as given in Huang, J. Chem. Theory Comput., 20, 7990, 2024). A shift uses no measured value. The valence edge of GaN is its bulk's, at the layer's middle in the clean stack, in each functional's own bands, and a crystal's includes spin–orbit coupling. Its distance from this cell's last filled level is our DFT code's, with r²SCAN's for PBEsol. A measurement from the Fermi level is higher by that level's height over the edge. An IAO charge is an atom's charge in our DFT code's intrinsic atomic orbitals, in HSE06, without the hole. Atoms keep their numbers in the clean stack. A depth counts from the plane that divides two layers, which an interface's own atoms can lie on either side of. Interface 1 is the Ga face, (0001), of GaN under Al₀.₂₅Ga₀.₇₅N. Interface 2 is the N face, (000-1), of GaN against Al₀.₂₅Ga₀.₇₅N. Added atoms follow the last. A change is an atom's binding energy with the defect, less its own in the clean stack. Places in Å count from the defect's centre, with z across the layers. A size check is what a cell of twice the area, relaxed again, would add to a line's initial-state part, going by the potential at that atom in our DFT code's HSE06. The values don't include it.", "mean_lines_of_the_clean_stack": [{"line": "Ga 2p", "layer": "GaN", "inner_atoms": 48, "of_which_a_hole_counts_in_the_mean": 1, "shift_eV": "the zero", "Ga 2p binding energy from the valence edge of GaN, less that of gaseous GaCl₃ from the vacuum, eV": {"HSE06": -11.14, "r²SCAN": -10.56, "PBEsol": -10.24}, "standard_deviation_of_their_initial_state_shifts_in_PBEsol_eV": 0.02, "slope_of_the_layer's_initial_state_shifts_along_z_in_PBEsol_eV_per_nm": 0.08, "part of the line that is screening by the other layers, in the continuum model, eV": 0.0}, {"line": "N 1s", "layer": "GaN", "inner_atoms": 48, "of_which_a_hole_counts_in_the_mean": 1, "shift_eV": "the zero", "N 1s binding energy from the valence edge of GaN, eV": {"HSE06": 395.25, "r²SCAN": 395.71, "PBEsol": 396.17}, "standard_deviation_of_their_initial_state_shifts_in_PBEsol_eV": 0.02, "slope_of_the_layer's_initial_state_shifts_along_z_in_PBEsol_eV_per_nm": 0.08, "part of the line that is screening by the other layers, in the continuum model, eV": 0.0}, {"line": "Al 2p", "layer": "Al₀.₂₅Ga₀.₇₅N", "inner_atoms": 12, "of_which_a_hole_counts_in_the_mean": 1, "shift_eV": "the zero", "Al 2p binding energy from the valence edge of GaN, eV": {"HSE06": 71.57, "r²SCAN": 72.12, "PBEsol": 72.41}, "standard_deviation_of_their_initial_state_shifts_in_PBEsol_eV": 0.02, "slope_of_the_layer's_initial_state_shifts_along_z_in_PBEsol_eV_per_nm": -0.09, "part of the line that is screening by the other layers, in the continuum model, eV": 0.0}, {"line": "Ga 2p", "layer": "Al₀.₂₅Ga₀.₇₅N", "inner_atoms": 36, "of_which_a_hole_counts_in_the_mean": 1, "shift_eV": {"HSE06": 0.1, "r²SCAN": 0.1, "PBEsol": 0.1}, "Ga 2p binding energy from the valence edge of GaN, less that of gaseous GaCl₃ from the vacuum, eV": {"HSE06": -11.04, "r²SCAN": -10.46, "PBEsol": -10.14}, "standard_deviation_of_their_initial_state_shifts_in_PBEsol_eV": 0.02, "slope_of_the_layer's_initial_state_shifts_along_z_in_PBEsol_eV_per_nm": -0.09, "part of the line that is screening by the other layers, in the continuum model, eV": 0.0}, {"line": "N 1s", "layer": "Al₀.₂₅Ga₀.₇₅N", "inner_atoms": 48, "of_which_a_hole_counts_in_the_mean": 1, "shift_eV": {"HSE06": -0.06, "r²SCAN": -0.05, "PBEsol": -0.06}, "N 1s binding energy from the valence edge of GaN, eV": {"HSE06": 395.19, "r²SCAN": 395.66, "PBEsol": 396.1}, "standard_deviation_of_their_initial_state_shifts_in_PBEsol_eV": 0.03, "slope_of_the_layer's_initial_state_shifts_along_z_in_PBEsol_eV_per_nm": -0.09, "part of the line that is screening by the other layers, in the continuum model, eV": 0.0}], "the_same_atoms_in_the_clean_stack": [{"atom": "Ga31", "place": "1.6 Å into the GaN from interface 2", "bonds_angstrom": {"N6": 1.945, "N12": 1.945, "N3": 1.95, "N47": 1.958}, "iao_charge": 0.85, "Ga 2p shift, eV": {"HSE06": -0.03, "r²SCAN": -0.02, "PBEsol": -0.02}, "parts_of_PBEsol's_shift_eV": {"initial_state": -0.03, "final_state": 0.01}}, {"atom": "Al307", "place": "1.0 Å into the Al₀.₂₅Ga₀.₇₅N from interface 2", "bonds_angstrom": {"N303": 1.899, "N295": 1.9, "N299": 1.9, "N3": 1.9}, "iao_charge": 1.08, "Al 2p shift, eV": {"HSE06": -0.02, "r²SCAN": -0.02, "PBEsol": -0.02}, "parts_of_PBEsol's_shift_eV": {"initial_state": -0.02, "final_state": 0.0}}, {"atom": "N259", "place": "4.2 Å into the Al₀.₂₅Ga₀.₇₅N from interface 2", "bonds_angstrom": {"Al243": 1.89, "Ga287": 1.949, "Ga279": 1.949, "Ga283": 1.949}, "iao_charge": -0.91, "N 1s shift, eV": {"HSE06": -0.13, "r²SCAN": -0.12, "PBEsol": -0.13}, "parts_of_PBEsol's_shift_eV": {"initial_state": -0.27, "final_state": 0.14}}], "with_the_defect": [{"charge": "+3", "net_spin_moment_mu_B": 0, "Fermi levels at which our DFT code's HSE06 has it lowest of the charges that stayed at the defect, in eV over the valence edge of GaN where that layer comes nearest, in a gap of 3.21 eV": [0.0, 0.53], "place": "0.9 Å into the GaN from interface 2", "new_bonds_angstrom": {"N259–Al307": 2.29}, "atoms_with_a_hole": [{"atom": "Ga31", "which": "2.4 Å from the defect's centre", "place": "1.7 Å into the GaN from interface 2", "bonds_angstrom": {"N12": 1.861, "N6": 1.862, "N47": 1.869}, "bond_angles_degrees": [118, 118, 119], "iao_charge": 0.89, "Ga 2p shift, eV": {"HSE06": 1.89, "r²SCAN": 1.72, "PBEsol": 1.67}, "parts_of_PBEsol's_shift_eV": {"initial_state": 1.83, "final_state": -0.16}, "change_eV": {"HSE06": 1.92, "r²SCAN": 1.74, "PBEsol": 1.68}, "parts_of_PBEsol's_change_eV": {"initial_state": 1.87, "final_state": -0.19}, "size_check_eV": 0.03}, {"atom": "Al307", "which": "2.7 Å from the defect's centre", "place": "1.7 Å into the Al₀.₂₅Ga₀.₇₅N from interface 2", "bonds_angstrom": {"N295": 1.835, "N303": 1.835, "N299": 1.835, "N259": 2.291}, "iao_charge": 1.11, "Al 2p shift, eV": {"HSE06": 1.61, "r²SCAN": 1.53, "PBEsol": 1.43}, "parts_of_PBEsol's_shift_eV": {"initial_state": 1.46, "final_state": -0.03}, "change_eV": {"HSE06": 1.64, "r²SCAN": 1.55, "PBEsol": 1.45}, "parts_of_PBEsol's_change_eV": {"initial_state": 1.47, "final_state": -0.02}, "size_check_eV": 0.09}, {"atom": "N259", "which": "5.0 Å from the defect's centre", "place": "4.0 Å into the Al₀.₂₅Ga₀.₇₅N from interface 2", "bonds_angstrom": {"Ga287": 1.987, "Ga279": 1.987, "Ga283": 1.988, "Al243": 2.021, "Al307": 2.291}, "iao_charge": -0.92, "N 1s shift, eV": {"HSE06": 1.18, "r²SCAN": 1.15, "PBEsol": 1.09}, "parts_of_PBEsol's_shift_eV": {"initial_state": 1.07, "final_state": 0.02}, "change_eV": {"HSE06": 1.32, "r²SCAN": 1.28, "PBEsol": 1.22}, "parts_of_PBEsol's_change_eV": {"initial_state": 1.34, "final_state": -0.12}, "size_check_eV": 0.01}], "near_atoms_angstrom": {"Ga23": [-1.93, -1.12, 0.8], "Ga31": [1.93, -1.12, 0.8], "Ga27": [0.0, 2.23, 0.8], "Al307": [0.0, 0.0, -2.68], "N303": [1.58, -0.92, -2.55], "N295": [-1.58, -0.92, -2.55], "N299": [0.0, 1.83, -2.55], "N12": [3.19, 0.01, 0.02], "N11": [-3.19, 0.01, 0.02], "N16": [1.61, 2.76, 0.02], "N7": [-1.61, 2.76, 0.02], "N14": [-1.59, -2.77, 0.02], "N6": [1.59, -2.77, 0.02], "N47": [1.6, -0.92, 2.63], "N39": [-1.6, -0.92, 2.63], "N43": [0.0, 1.84, 2.63], "Ga51": [0.0, 0.0, 3.27], "N259": [0.0, 0.0, -4.97]}, "PBEsol's initial-state changes of the near atoms' lines, with no hole, eV": {"Ga23 2p": 1.87, "Ga31 2p": 1.87, "Ga27 2p": 1.84, "Al307 2p": 1.47, "N303 1s": 0.98, "N295 1s": 0.98, "N299 1s": 0.97, "N12 1s": 1.27, "N11 1s": 1.27, "N16 1s": 1.26, "N7 1s": 1.26, "N14 1s": 1.27, "N6 1s": 1.26, "N47 1s": 1.32, "N39 1s": 1.31, "N43 1s": 1.31, "Ga51 2p": 1.14}}, {"charge": "+1", "net_spin_moment_mu_B": 0, "Fermi levels at which our DFT code's HSE06 has it lowest of the charges that stayed at the defect, in eV over the valence edge of GaN where that layer comes nearest, in a gap of 3.21 eV": [0.54, 3.18], "place": "0.9 Å into the GaN from interface 2", "atoms_with_a_hole": [{"atom": "Ga31", "which": "2.0 Å from the defect's centre", "place": "1.6 Å into the GaN from interface 2", "bonds_angstrom": {"N6": 1.934, "N12": 1.934, "N47": 1.937}, "bond_angles_degrees": [110, 110, 110], "iao_charge": 0.68, "Ga 2p shift, eV": {"HSE06": 0.54, "r²SCAN": 0.47, "PBEsol": 0.44}, "parts_of_PBEsol's_shift_eV": {"initial_state": 0.83, "final_state": -0.39}, "change_eV": {"HSE06": 0.56, "r²SCAN": 0.49, "PBEsol": 0.45}, "parts_of_PBEsol's_change_eV": {"initial_state": 0.86, "final_state": -0.41}, "size_check_eV": 0.0}, {"atom": "Al307", "which": "2.1 Å from the defect's centre", "place": "1.2 Å into the Al₀.₂₅Ga₀.₇₅N from interface 2", "bonds_angstrom": {"N299": 1.851, "N295": 1.851, "N303": 1.851}, "bond_angles_degrees": [115, 115, 115], "iao_charge": 1.01, "Al 2p shift, eV": {"HSE06": 0.86, "r²SCAN": 0.76, "PBEsol": 0.75}, "parts_of_PBEsol's_shift_eV": {"initial_state": 1.07, "final_state": -0.32}, "change_eV": {"HSE06": 0.88, "r²SCAN": 0.78, "PBEsol": 0.77}, "parts_of_PBEsol's_change_eV": {"initial_state": 1.09, "final_state": -0.32}, "size_check_eV": 0.01}, {"atom": "N259", "which": "5.1 Å from the defect's centre", "place": "4.2 Å into the Al₀.₂₅Ga₀.₇₅N from interface 2", "bonds_angstrom": {"Al243": 1.908, "Ga287": 1.949, "Ga283": 1.949, "Ga279": 1.95}, "iao_charge": -0.91, "N 1s shift, eV": {"HSE06": 0.24, "r²SCAN": 0.24, "PBEsol": 0.21}, "parts_of_PBEsol's_shift_eV": {"initial_state": 0.11, "final_state": 0.1}, "change_eV": {"HSE06": 0.37, "r²SCAN": 0.36, "PBEsol": 0.34}, "parts_of_PBEsol's_change_eV": {"initial_state": 0.38, "final_state": -0.04}, "size_check_eV": 0.0}], "near_atoms_angstrom": {"Ga27": [0.0, 1.83, 0.69], "Ga23": [-1.58, -0.91, 0.68], "Ga31": [1.59, -0.92, 0.69], "Al307": [0.0, 0.0, -2.09], "N303": [1.56, -0.9, -2.51], "N299": [0.0, 1.8, -2.51], "N295": [-1.56, -0.9, -2.51], "N16": [1.58, 2.73, 0.04], "N7": [-1.58, 2.73, 0.04], "N6": [1.57, -2.74, 0.04], "N14": [-1.57, -2.74, 0.04], "N12": [3.16, 0.0, 0.04], "N11": [-3.16, 0.0, 0.04], "N43": [0.0, 1.83, 2.62], "N39": [-1.58, -0.91, 2.62], "N47": [1.58, -0.91, 2.62], "Ga51": [0.0, 0.0, 3.29], "N259": [0.0, 0.0, -5.13]}, "PBEsol's initial-state changes of the near atoms' lines, with no hole, eV": {"Ga27 2p": 0.86, "Ga23 2p": 0.86, "Ga31 2p": 0.86, "Al307 2p": 1.09, "N303 1s": 0.51, "N299 1s": 0.5, "N295 1s": 0.51, "N16 1s": 0.45, "N7 1s": 0.46, "N6 1s": 0.46, "N14 1s": 0.45, "N12 1s": 0.46, "N11 1s": 0.46, "N43 1s": 0.42, "N39 1s": 0.42, "N47 1s": 0.42, "Ga51 2p": 0.31}}, {"charge": "0", "net_spin_moment_mu_B": 1, "hirshfeld_spins_in_dft's_HSE06": {"Ga23": 0.2, "Ga27": 0.14, "Ga31": 0.12}, "Fermi levels at which our DFT code's HSE06 has it lowest of the charges that stayed at the defect, in eV over the valence edge of GaN where that layer comes nearest, in a gap of 3.21 eV": [3.19, 3.21], "place": "0.9 Å into the GaN from interface 2", "atoms_with_a_hole": [{"atom": "Ga31", "which": "1.9 Å from the defect's centre", "place": "1.6 Å into the GaN from interface 2", "bonds_angstrom": {"N12": 1.955, "N47": 1.963, "N6": 2.003}, "bond_angles_degrees": [104, 106, 110], "iao_charge": 0.6, "Ga 2p shift, eV": {"HSE06": -0.29, "r²SCAN": -0.3, "PBEsol": -0.26}, "parts_of_PBEsol's_shift_eV": {"initial_state": 0.32, "final_state": -0.58}, "change_eV": {"HSE06": -0.27, "r²SCAN": -0.28, "PBEsol": -0.24}, "parts_of_PBEsol's_change_eV": {"initial_state": 0.35, "final_state": -0.59}, "size_check_eV": -0.02}, {"atom": "Al307", "which": "1.9 Å from the defect's centre", "place": "1.0 Å into the Al₀.₂₅Ga₀.₇₅N from interface 2", "bonds_angstrom": {"N295": 1.875, "N303": 1.886, "N299": 1.889}, "bond_angles_degrees": [108, 113, 113], "iao_charge": 0.94, "Al 2p shift, eV": {"HSE06": 0.02, "r²SCAN": -0.01, "PBEsol": 0.08}, "parts_of_PBEsol's_shift_eV": {"initial_state": 0.71, "final_state": -0.63}, "change_eV": {"HSE06": 0.04, "r²SCAN": 0.01, "PBEsol": 0.09}, "parts_of_PBEsol's_change_eV": {"initial_state": 0.72, "final_state": -0.63}, "size_check_eV": 0.0}, {"atom": "N259", "which": "5.1 Å from the defect's centre", "place": "4.2 Å into the Al₀.₂₅Ga₀.₇₅N from interface 2", "bonds_angstrom": {"Al243": 1.894, "Ga287": 1.947, "Ga283": 1.947, "Ga279": 1.952}, "iao_charge": -0.91, "N 1s shift, eV": {"HSE06": -0.09, "r²SCAN": -0.08, "PBEsol": -0.09}, "parts_of_PBEsol's_shift_eV": {"initial_state": -0.2, "final_state": 0.11}, "change_eV": {"HSE06": 0.05, "r²SCAN": 0.04, "PBEsol": 0.05}, "parts_of_PBEsol's_change_eV": {"initial_state": 0.07, "final_state": -0.02}, "size_check_eV": 0.0}], "near_atoms_angstrom": {"Ga31": [1.55, -0.76, 0.69], "Ga23": [-1.55, -0.91, 0.56], "Ga27": [0.13, 1.75, 0.7], "Al307": [-0.07, -0.04, -1.94], "N299": [0.0, 1.77, -2.48], "N303": [1.53, -0.89, -2.49], "N6": [1.56, -2.66, 0.06], "N7": [-1.52, 2.69, 0.06], "N39": [-1.57, -0.91, 2.57], "N295": [-1.6, -0.93, -2.55], "N11": [-3.2, 0.0, 0.03], "N12": [3.22, 0.03, 0.04], "N47": [1.6, -0.91, 2.65], "N14": [-1.61, -2.79, 0.03], "N43": [0.01, 1.85, 2.65], "N16": [1.64, 2.8, 0.04], "Ga51": [0.0, 0.01, 3.27], "N259": [-0.01, -0.01, -5.14]}, "PBEsol's initial-state changes of the near atoms' lines, with no hole, eV": {"Ga31 2p": 0.35, "Ga23 2p": 0.2, "Ga27 2p": 0.31, "Al307 2p": 0.72, "N299 1s": 0.22, "N303 1s": 0.21, "N6 1s": 0.15, "N7 1s": 0.15, "N39 1s": 0.09, "N295 1s": 0.1, "N11 1s": -0.01, "N12 1s": -0.01, "N47 1s": 0.02, "N14 1s": -0.04, "N43 1s": 0.01, "N16 1s": -0.03, "Ga51 2p": -0.02}}], "agreement_of_the_functionals_on_the_changes": {"margin": 0.1, "all methods": {"on_each_atom's_sign": {"agree": 7, "disagree": 0, "too_close_to_tell": 2}, "on_each_pair's_order": {"agree": 35, "disagree": 0, "too_close_to_tell": 1}}, "r²SCAN against HSE06": {"on_each_atom's_sign": {"agree": 7, "disagree": 0, "too_close_to_tell": 2}, "on_each_pair's_order": {"agree": 35, "disagree": 0, "too_close_to_tell": 1}, "mean_difference": -0.06, "mean_absolute_difference_as_percent_of_the_mean_size": 7.7, "mean_absolute_difference_in_changes_between_atoms_as_percent_of_their_mean_size": 6.9}, "PBEsol against HSE06": {"on_each_atom's_sign": {"agree": 7, "disagree": 0, "too_close_to_tell": 2}, "on_each_pair's_order": {"agree": 35, "disagree": 0, "too_close_to_tell": 1}, "mean_difference": -0.0778, "mean_absolute_difference_as_percent_of_the_mean_size": 12.2, "mean_absolute_difference_in_changes_between_atoms_as_percent_of_their_mean_size": 12.8}}, "median minutes for one hole on 32 CPUs, with each functional starting from the last one's orbitals": {"PBEsol": 11.4, "r²SCAN": 8.5, "HSE06": 108.7}, "run_times": ["single points of the ground state in VASP, in PBEsol, then r²SCAN, then HSE06, 4 runs (319 to 320 atoms): 9,010 to 23,783 s each on 32 vCPUs (AMD EPYC, Intel Xeon).", "single points with a core hole in VASP, in PBEsol, then r²SCAN, then HSE06, 17 runs (319 to 320 atoms): 5,582 to 18,429 s each on 32 vCPUs (AMD EPYC, Intel Xeon).", "single points with a core hole in VASP, in PBEsol, then r²SCAN, 2 runs (319 atoms): 862 to 3,125 s each on 32 vCPUs (AMD EPYC).", "single points with a core hole and no empty bands in VASP, from PBEsol's ground state, in PBEsol (319 atoms): 1,601 s on 32 vCPUs (AMD EPYC)."]}